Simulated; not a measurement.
{"formula": "LaAlO3", "space_group": "I4/mcm", "property": "vacancy", "of": {"defect": "O vacancy", "site": ["O", "8h", 0.225, 0.725, 0], "charge": 0}, "method": {"name": "r²SCAN supercell, relaxed in a fixed cell", "program": "dft", "known_error": "In 25 pure metals the vacancy's energy was 0.3 eV from the measured one on average and up to 1.1 eV off, and O's in twelve oxides 0.8 eV and up to 1.9; no alloy or metallic compound was checked, and of magnetic compounds only two oxides, whose O vacancies were 0.3 and 0.9 eV too high."}, "notes": ["It is in a supercell of 80 atoms that repeats every 10.7 Å.", "In the compound the chemical potential of O is at most its element's, and wherever it is lower, the vacancy costs less by as much.", "Only the neutral defect was calculated, though in a crystal with a gap a charged one may cost less.", "An element's sites are numbered in the order in which the structure lists them.", "The remaining notes are on the crystal's structure and ground state.", "A measured crystal that otherwise matches it is reported with a distortion to a lower symmetry, which the calculated one lacks.", "The gap in r²SCAN is typically 20 to 30% too narrow, by our tests."], "values": {"formation_energy_with_its_atom_put_in_its_element_eV": 6.71, "the_same_with_no_atom_moved_eV": 6.74, "element_as": "O₂ molecules", "change_of_net_moment_muB": 0.0}, "structure": {"cell": {"a": 5.353, "c": 7.608}, "sites": [["La", "4b", 0, 0.5, 0.25], ["Al", "4c", 0, 0, 0], ["O", "4a", 0, 0, 0.25], ["O", "8h", 0.225, 0.725, 0]], "relaxed_in": "r²SCAN", "starting_structure": "a calculated one from the Materials Project"}, "ground_state": {"method": "r²SCAN", "program": "dft", "energy_above_hull_meV_per_atom": 0, "magnetic_order": "none"}, "notes_on_the_results": {"notes": ["Of the sites that DFT relaxed, the cheapest is O2.", "Relaxing moves the nearest atoms: 2 Al by 0.02 Å outwards.", "The crystal's gap in r²SCAN is 4.06 eV, and the vacancy leaves 2.0 electrons in it, about 2.6 eV above the valence band.", "A learned potential (PET-OMat) gave DFT its first guesses, and found no other low minimum by pushing the atoms around this vacancy. Also relaxed: O1, 0.03 eV higher (its largest move is O's 0.04 Å and its highest filled level lies about 2.6 eV above the valence band)."]}, "run_times": {"this_property": ["The learned potential PET-OMat, relaxations of a supercell with a vacancy (79 atoms, 2 defect positions): 95 s on 16 vCPUs (AMD EPYC).", "r²SCAN relaxation in a fixed cell, 3 runs (2×2×2 k-mesh): from 17 s (80 atoms, 4 steps) to 22 s (79 atoms, 6 steps) on 16 vCPUs (AMD EPYC), summing to 58 s.", "r²SCAN single point, 6 runs (79 atoms): from 11 s (16 k-points) to 23 s (2×2×2 k-mesh, spin-polarised) on 16 vCPUs (AMD EPYC), summing to 1.8 min.", "r²SCAN single point, 4 runs: from 5 s (10 atoms, 128 k-points) to 34 s (79 atoms, 2×2×2 k-mesh) on 4 vCPUs (AMD EPYC), summing to 72 s.", "Together these used 75 vCPU-minutes.", "Its runs, timed or not, include those on the perfect crystal, but not any shared ones behind its element's energy."]}}